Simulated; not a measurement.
{"property": "capture of carriers at a defect's level", "host": "monoclinic HfO₂", "formula": "HfO2", "space_group": "P2_1/c", "defect": "La on a site of Hf next to Mg on a site of Hf", "symbol": "La_Hf–Mg_Hf", "level": "(-2/-3)", "series": ["Capture at the levels of La_Hf–Mg_Hf in monoclinic HfO₂", "Capture at the (-2/-3) level of La_Hf in monoclinic HfO₂, alone and with a neighbouring defect", "Capture at the (-2/-3) level of Mg_Hf in monoclinic HfO₂, alone and with a neighbouring defect"], "method": "Every value is calculated by DFT, and not measured, in our plane-wave PAW DFT code. Each is under its method's name: the screened hybrid HSE06; DD-r²SCAN, which is r²SCAN with a share of 1/ε∞ = 0.22 of unscreened exact exchange; the middle-range hybrid HISS; or plain r²SCAN, whose gap is too narrow. The cell has 144 sites, on r²SCAN's lattice, with one mean-value k-point and smooth cutoffs centred on 510 eV (HSE06 and HISS) and 540 eV (DD-r²SCAN and r²SCAN). Each charge's start came from a search of many sites, shapes and spins in r²SCAN and HSE06, on an earlier build. HSE06 relaxed those starts. To find two states that a downhill path joins, one charge's structure is then given the other charge and relaxed. Each method relaxed both states at those spins, and followed each along the line through the minima, with closed shells kept unpolarised. Lower electronic states were searched for at both minima's structures, and not at the other points. The points take a looser SCF tolerance than the default, which moved a test's energy by under 0.2 meV. Where the carrier leaves its orbital on the defect, the difference of the two curves is extended as a straight line. Levels have Kumagai and Oba's correction (Phys. Rev. B 89, 195205), and count from that method's own band edges. The ions beyond the cell are added, as a second vibration that a point charge displaces, to the relaxation energies, Huang–Rhys factors, light, barriers and cross-sections. Cross-sections follow Alkauskas, Yan and Van de Walle (Phys. Rev. B 90, 075202), on each method's anharmonic curves. All take HSE06's electron–phonon coupling with the bands within 26 meV of the edge, uncorrected for the cell's charge, and a point charge's Sommerfeld factor at HSE06's harmonic mean mass. That analysis is by our own code. There is no spin–orbit coupling, dispersion term, vibrational entropy or narrowing of the gap by vibrations.", "lab_check": {"result": "This kind missed most of the marks that were set before it was compared with measurements. Only its levels passed. The figures are HSE06's, mostly for Si, Ge and GaN, and no gate oxide or silicon nitride was checked.", "levels": "Passed in HSE06 and DD-r²SCAN, and missed in the other two. 55 of 57 were found, and missed by 0.13 eV on average (10% of the gap), and by up to 0.67. DD-r²SCAN's missed by 0.13, HISS's by 0.18 and r²SCAN's by 0.28. Differences within a host missed by 0.14 eV, which is 90% of their mean size, though those over 0.2 eV had the right sign in 93% of pairs. The only three in oxides (Ga₂O₃ and ZnO) were all about 0.4 eV too shallow (34 to 71% of their depth). HSE06's gaps of GaN and AlN are 8% too narrow, and the other hybrids' 5 to 16% too wide. Oxides' gaps may be further off.", "relaxation_energies": "Missed. 20 were too large by 0.17 eV on average (53% of the measured mean), as an offset and not a factor, and the other hybrids' were larger still. In GaN about 0.07 eV of that comes from how the measured ones are defined. Changes within a host were good to 28%, and those over 0.1 eV had the right sign in 96% of pairs. Ten phonon energies were 37% too low, largely as they leave out the ions beyond the cell.", "light": "Missed. All 16 energies were too low, by 0.45 eV on average (17%; DD-r²SCAN's missed by 12% and HISS's by 11%) and by up to 1.3 in ZnO, though changes over 0.2 eV within a host all had the right sign. Ten widths in GaN were within 11% on average, but their order was unreliable.", "cross_sections": "Missed badly. 30 of 44 got a value. The 16 that release under three times their relaxation energy were off by a median factor of 10, and by up to 10⁵. The other 14 were off by a median factor of about 6,000, and by up to 10¹⁰ or more, nearly all too low, as were all 7 at attractive centres.", "barriers": "Missed. The cross-sections' own had a value for only 11, which missed by 0.02 eV on average, or as much as their size. Of the 16 classical barriers on the curves, 8 were under 0.1 eV, and the rest were 0.12 to 2.3 eV. So a high barrier or a small cross-section here doesn't show that the real capture is slow."}, "known_error": "A random sample, of 69 levels of 25 defects, was repeated in HSE06 in a cell about twice as large, at one k-point. In gaps over 2 eV the levels moved by 0.3% of the gap on average, the relaxation energies by 1.5% of their mean and the barriers by 5% of theirs. In narrower gaps those were 1.3%, 7% and 27%, the last mostly in a few cases. Cross-sections typically moved under twofold, but at worst by over 10⁵ (in Ge). By the later, fuller set of those repeats, about one in nine distances between the minima, and one in seven Huang–Rhys factors, moved by 10% or more. Searching 26 crossings in all coordinates changed their barriers by about 20% of their mean, and lowered 5 by over 0.1 eV. In a small cell, VASP's HSE06 repeated 172 sums of the two relaxation energies to 0.3% of their mean in the wider gaps, and to 0.5% in the narrower. In one more it ended in another electronic state, and was 55% higher. A barrier that rests on an extended curve is rough. Searching 61 defects again, with three times the random moves, found a lower state at 7 of their 183 stable charges (4%).", "definitions": "Q is the mass-weighted distance along the straight line from the higher charge's minimum (x = 0) to the lower's (x = 1). A charge's relaxation energy is its energy at the other's structure above its own minimum. Its phonon energy is from the cell's curvature along Q about that minimum, and its Huang–Rhys factor counts the phonons in its relaxation. A barrier on the curves is the least classical energy at which the two states meet, with the carrier at its band's edge. Tunnelling or a crossing off the line can make a real activation energy far lower, and a repulsive centre's field adds to it. Marcus's is (released − λ)²/4λ, for the mean relaxation energy λ, where the two are within twofold. A capture is inverted if it releases more than the final charge's relaxation energy. Light's energies are vertical ones, between the level and that band's edge. They're given where they lie in the gap and both charges keep the carrier on the defect, and don't show that it glows. A width is at half height, for a Gaussian. It takes one vibration along the line for all those in the cell, and so is narrower than they would give wherever soft and stiff ones both take part. A cross-section is for direct capture by many phonons alone, into one final structure, and is the coefficient over √(3kT/m), with the density-of-states mass. It leaves out capture through excited or hydrogen-like states, other vibrations, Auger capture and light, so a real one can be far larger. The carrier is taken to be in its band, though many oxides trap holes by themselves. A host's atom between the sites, with an empty site beside it, has sometimes just swung aside by about 1 Å, with its bonds whole. A small v is a vacancy.", "notes_with_values_in_HSE06_unless_they_name_another_method": ["In this host HSE06 traps a hole with no defect, about 0.11 eV from its band's edge. So a defect binds one only by as much as its level is deeper than that.", "Some of these results are doubtful; see the notes after them."], "band_gap_eV": {"HSE06": 5.72, "DD-r²SCAN": 6.58, "HISS": 6.58, "r²SCAN": 4.59}, "level_above_valence_band_eV": {"HSE06": 1.86, "DD-r²SCAN": 2.32, "HISS": 2.34, "r²SCAN": 1.2}, "distance_between_the_minima_u½Å": {"HSE06": 3.12, "DD-r²SCAN": 3.09, "HISS": 3.05, "r²SCAN": 3.03}, "longest_move_of_an_atom_Å": {"HSE06": 0.24, "DD-r²SCAN": 0.24, "HISS": 0.24, "r²SCAN": 0.22}, "part_of_each_relaxation_energy_from_ions_beyond_the_cell_eV": 0.28, "states": [{"charge": -2, "net_spin_μB": 1, "structure_in_HSE06": "One La lies 0.33 Å from a 7-fold site of Hf, with 7 O at 2.23 to 2.53 Å. One Mg lies on a 7-fold site of Hf, with 6 O at 2.00 to 2.29 Å. Those two atoms are 3.75 Å apart.", "relaxation_is_a_rough_one_from_an_extended_curve_in": "r²SCAN", "relaxation_energy_eV": {"HSE06": 1.2, "DD-r²SCAN": 1.29, "HISS": 1.38, "r²SCAN": 0.96}, "phonon_energy_meV": {"HSE06": 31, "DD-r²SCAN": 32, "HISS": 34, "r²SCAN": 28}, "Huang_Rhys_factor": {"HSE06": 33.0, "DD-r²SCAN": 35.0, "HISS": 36.0, "r²SCAN": 28.0}}, {"charge": -3, "net_spin_μB": 0, "structure_in_HSE06": "One La lies on a 7-fold site of Hf, with 7 O at 2.21 to 2.51 Å. One Mg lies on a 7-fold site of Hf, with 6 O at 1.98 to 2.27 Å. Those two atoms are 3.74 Å apart.", "relaxation_energy_eV": {"HSE06": 1.58, "DD-r²SCAN": 1.64, "HISS": 1.73, "r²SCAN": 1.37}, "phonon_energy_meV": {"HSE06": 32, "DD-r²SCAN": 33, "HISS": 35, "r²SCAN": 31}, "Huang_Rhys_factor": {"HSE06": 43.0, "DD-r²SCAN": 44.0, "HISS": 45.0, "r²SCAN": 39.0}}], "electron_capture": {"reaction": "La_Hf–Mg_Hf(-2) + e⁻ → La_Hf–Mg_Hf(-3)", "centre": "repulsive", "energy_released_eV": {"HSE06": 3.86, "DD-r²SCAN": 4.26, "HISS": 4.24, "r²SCAN": 3.38}, "Marcus's_barrier_eV": {"HSE06": 1.1, "DD-r²SCAN": 1.34, "HISS": 1.16, "r²SCAN": 1.05}, "emitted_light_eV": {"HSE06": 2.28, "DD-r²SCAN": 2.62, "HISS": 2.51, "r²SCAN": 2.01}, "its_width_at_0_K_eV": {"HSE06": 0.64, "DD-r²SCAN": 0.66, "HISS": 0.68, "r²SCAN": 0.6}, "absorbed_light_that_frees_the_carrier_eV": {"HSE06": 5.07, "DD-r²SCAN": 5.55, "HISS": 5.62}, "direct_multiphonon_cross_section_at_300_K_cm²": {"HSE06": "under 1e-24", "DD-r²SCAN": "under 1e-24", "HISS": "under 1e-24", "r²SCAN": "under 1e-24"}, "in_HSE06": {"coupling_eV_per_u½Å": 0.012, "coupling_taken_at": "La_Hf–Mg_Hf(-3)", "Sommerfeld_factor_at_300_K": 0.00016}}, "hole_capture": {"reaction": "La_Hf–Mg_Hf(-3) + h⁺ → La_Hf–Mg_Hf(-2)", "centre": "attractive", "energy_released_eV": {"HSE06": 1.86, "DD-r²SCAN": 2.32, "HISS": 2.34, "r²SCAN": 1.2}, "barrier_rests_on_an_extended_curve_in": "HSE06, DD-r²SCAN, HISS and r²SCAN", "barrier_on_the_curves_eV": {"r²SCAN": 0.02}, "Marcus's_barrier_eV": {"HSE06": 0.04, "DD-r²SCAN": 0.13, "HISS": 0.1, "r²SCAN": 0.0}, "emitted_light_eV": {"HSE06": 0.65, "DD-r²SCAN": 1.03, "HISS": 0.96}, "its_width_at_0_K_eV": {"HSE06": 0.48, "DD-r²SCAN": 0.5, "HISS": 0.53}, "absorbed_light_that_frees_the_carrier_eV": {"HSE06": 3.44, "DD-r²SCAN": 3.96, "HISS": 4.06, "r²SCAN": 2.58}, "doubts_on_the_cross_section": "With the coupling at La_Hf–Mg_Hf(-3) instead, HSE06 gives 8.6e-16 cm². A value over 1.4e-14 cm² passes what s-wave scattering allows at 300 K, so it only shows that the capture is very fast.", "direct_multiphonon_cross_section_at_300_K_cm²": {"HSE06": 1.1e-14, "DD-r²SCAN": 2.8e-16, "HISS": 6.3e-16, "r²SCAN": 1.4e-13}, "its_range_among_the_hybrids_in_decades": 1.6, "in_HSE06": {"coupling_eV_per_u½Å": 0.011, "coupling_taken_at": "La_Hf–Mg_Hf(-2)", "Sommerfeld_factor_at_300_K": 45.0, "coefficient_at_300_K_cm³_per_s": 7e-08, "cross_section_cm²": {"150 K": 1.1e-14, "450 K": 1.3e-14}, "its_activation_energy_near_300_K_eV": 0.01}}, "agreement_between_methods": {"the_level_lies": {"in the gap's lower half": "HSE06, DD-r²SCAN, HISS and r²SCAN"}, "the_lower_barrier_on_the_curves_is": {"the hole's": "HSE06, DD-r²SCAN, HISS and r²SCAN"}, "the_electron's_capture_is": {"inverted": "HSE06, DD-r²SCAN, HISS and r²SCAN"}, "the_hole's_capture_is": {"inverted": "HSE06, DD-r²SCAN, HISS and r²SCAN"}, "range_of_λ_among_the_hybrids_as_percent_of_its_mean": 11}, "atoms_in_HSE06": {"orbital_that_takes_the_carrier": "By Löwdin's projections at x = 0.5 and one k-point, which can make like atoms differ, it has 44% on O2 (mostly p), 35% on O13 (mostly p) and 6% on La1 (mostly d), and 3% on the half of the atoms that is furthest from the defect.", "bonds_and_near_distances_that_change_most_Å_from_-2_to_-3": ["O2–O13 2.11 → 2.47", "O2–Hf2 2.978 → 3.161", "O4–La1 3.295 → 3.442", "O2–La1 2.357 → 2.211", "Hf3–O13 2.123 → 2.016", "Hf1–O14 2.090 → 2.193", "O3–Mg1 2.073 → 2.168"], "columns": "atom | place at x = 0, in Å from the defect's middle | move to x = 1, in Å | moments at x = 0 and 1, in μB | Bader charges likewise", "nearest_atoms": ["La1 | -1.32 1.31 0.26 | -0.07 0.04 0.01 | 0.04 0.00 | 2.19 2.16", "Mg1 | 1.32 -1.31 -0.26 | -0.03 0.08 0.07 | 0.00 0.00 | 1.76 1.76", "O1 | -0.50 -2.14 -0.38 | 0.01 -0.03 -0.02 | 0.00 0.00 | -1.41 -1.41", "O2 | 0.77 0.33 0.75 | -0.23 0.03 -0.03 | 0.50 0.00 | -1.09 -1.41", "O3 | 2.45 -2.69 -1.31 | 0.00 0.01 0.01 | 0.00 0.00 | -1.44 -1.43", "O4 | 0.48 -0.34 -1.96 | 0.03 -0.05 -0.06 | 0.00 0.00 | -1.40 -1.39", "O5 | 2.03 -2.54 1.36 | -0.01 0.00 0.01 | 0.00 0.00 | -1.44 -1.44", "O6 | -0.36 3.21 -0.40 | -0.02 0.03 0.00 | 0.00 0.00 | -1.35 -1.35", "O7 | 2.96 0.04 -1.12 | -0.01 0.00 0.02 | 0.00 0.00 | -1.43 -1.44", "O8 | -2.37 -0.11 -1.21 | -0.01 -0.01 -0.01 | 0.00 0.00 | -1.40 -1.40", "O9 | -0.73 2.15 2.39 | 0.00 0.02 0.02 | 0.00 0.00 | -1.35 -1.36", "O10 | -2.75 -0.17 1.58 | -0.04 -0.01 0.01 | 0.00 0.00 | -1.40 -1.40", "O11 | -2.72 2.58 -1.38 | -0.04 0.03 -0.03 | 0.01 0.00 | -1.40 -1.41", "O12 | -3.15 2.64 1.38 | -0.05 0.03 0.02 | 0.01 0.00 | -1.41 -1.41", "O13 | 2.62 0.10 1.73 | 0.14 -0.01 0.05 | 0.40 0.00 | -1.13 -1.38", "Hf1 | 0.96 1.08 2.67 | 0.01 -0.07 -0.13 | -0.01 0.00 | 2.73 2.73", "Hf2 | 3.48 1.48 0.32 | 0.01 -0.04 0.04 | 0.00 0.00 | 2.77 2.77", "Hf3 | 3.12 -1.55 2.96 | 0.02 0.05 -0.01 | 0.01 0.00 | 2.75 2.75", "O14 | 1.60 2.57 3.99 | 0.00 -0.01 -0.03 | 0.00 0.00 | -1.41 -1.41"]}, "curves_in_HSE06": {"columns": "x | Q in u½Å | the cell's energy in eV above its own minimum, of La_Hf–Mg_Hf(-2) | of La_Hf–Mg_Hf(-3). Brackets mark a point that the curve leaves out, as one charge's electrons are changing their state there or before it, and a dash one that wasn't obtained.", "points": ["-1.35 | -4.19 | 2.627 | (7.591)", "-1.03 | -3.20 | 1.428 | 5.801", "-0.70 | -2.19 | 0.625 | 4.001", "-0.37 | -1.15 | 0.160 | 2.501", "0.00 | 0.00 | 0.000 | 1.295", "0.25 | 0.78 | 0.066 | 0.715", "0.50 | 1.56 | 0.254 | 0.312", "0.75 | 2.34 | 0.545 | 0.077", "1.00 | 3.12 | 0.920 | 0.000", "1.34 | 4.16 | (1.453) | 0.136", "1.71 | 5.32 | – | 0.596", "2.09 | 6.51 | – | 1.398", "2.49 | 7.76 | – | 2.600"]}, "host_crystal": {"primitive_cell_Å": ["5.1136 0.0000 -0.0068", "0.0000 5.1816 0.0000", "-0.8647 0.0000 5.2237"], "supercell_matrix": [[-1, 2, -1], [1, 2, 1], [2, -1, -1]], "nearest_image_Å": 12.4, "means_over_directions_in_r²SCAN": {"optical_permittivity": 4.55, "static_permittivity": 17.6, "mean_longitudinal_optical_phonon_meV": 83}, "masses_of_one_band_and_valley_in_HSE06": {"electron": {"density_of_states": 1.6, "harmonic_mean": 1.3}, "hole": {"density_of_states": 3.1, "harmonic_mean": 2.7}}}, "notes_on_the_results": {"notes_with_values_in_HSE06_unless_they_name_another_method": ["La_Hf–Mg_Hf(-2) is never the lowest charge (a negative U), by at least 0.04 eV: -1 and -3 are equal at 1.90 eV from the valence band's edge.", "In the search for starts this pair at -3 lay above its separated parts at every Fermi level, so there it isn't bound, and would last only while they can't move."]}, "run_times": ["HSE06 relaxation and search for lower electronic states in our DFT code, 3 runs (144 atoms): 33 to 50 s each on one H100.", "HSE06 in our DFT code: both charges' relaxations, the points of both curves, and the searches for lower electronic states (144 atoms): 233 s on one H100.", "HSE06 relaxation of the perfect supercell, and band edges in the primitive cell, in our DFT code (144 atoms): 19 s on one H200.", "HSE06 electron–phonon couplings with the band edges in our DFT code (144 atoms): 161 s on one H100.", "DD-r²SCAN in our DFT code: both charges' relaxations, the points of both curves, and the searches for lower electronic states (144 atoms): 360 s on one H100.", "DD-r²SCAN relaxation of the perfect supercell, and band edges in the primitive cell, in our DFT code (144 atoms): 17 s on one H200.", "HISS in our DFT code: both charges' relaxations, the points of both curves, and the searches for lower electronic states (144 atoms): 380 s on one H100.", "HISS relaxation of the perfect supercell, and band edges in the primitive cell, in our DFT code (144 atoms): 49 s on one H200.", "r²SCAN in our DFT code: both charges' relaxations, the points of both curves, and the searches for lower electronic states (144 atoms): 2,000 s on 32 vCPUs (Intel Xeon Platinum 8375C).", "r²SCAN relaxation of the perfect supercell, and band edges in the primitive cell, in our DFT code (144 atoms): 20 s on 32 vCPUs (AMD EPYC)."]}